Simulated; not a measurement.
{"material": "amorphous Ge₃₂Te₆₈", "nominal_atomic_percent": {"Ge": 32.0, "Te": 68.0}, "how_its_cells_were_made": "A learned potential (a NEP) cooled 6 melts of about 100 atoms (starting temperature 1200 K) at 0.7 K/ps, under 0.3 GPa, and another, PET-MAD, annealed them. VASP, in r²SCAN+rVV10 without spin, then relaxed each glass's atoms and volume at 0 K. The melts were cooled under a load, which was chosen to bring six trial glasses near their measured densities. So fast a quench leaves more disorder than a real glass has, and the composition may really crystallise or unmix.", "cells": 6, "density": {"method": "The volume that VASP's r²SCAN+rVV10 gave after the learned potential's quench.", "known_error": "It was about 4% under the measured density in 32 chalcogenide glasses and films.", "g_per_cm3": 5.46}, "thermal_conductivity": {"method": "Calculated by the harmonic theory of Allen and Feldman, in r²SCAN+rVV10 without spin, by our plane-wave PAW DFT code. That relaxed each cell's atoms again at its volume, to 0.003 eV/Å, and found its force constants by perturbation theory, at 300 eV and Γ. They were interpolated to 4×4×4 wavevectors, with the long-ranged forces of the Born charges. Those forces are left out in cells 1, 3, 4, 5 and 6, and the levels there are smeared by 0.05 eV. A mode's diffusivity sums its couplings to the others by the heat flux, and we gave that sum's delta function a Gaussian's standard deviation of 0.28 to 0.29 meV, which is four spacings of the lower half of the modes. The modes have Bose–Einstein statistics, and the structure is frozen at every temperature. Anharmonicity, the long free paths of sound waves, any electrons' heat and a film's interfaces are left out.", "known_error": "It usually reads low, and it failed its check on changes. For about 35 chalcogenide glasses and films at room temperature, it gave a median of about 0.75 of the measured value, and 0.6 to 1.15 for eight in ten. Most bulk selenides read about 0.7, as did Ge₂Sb₂Te₅, the best-measured film, while one laboratory's films and two Te-rich glasses mostly read high. It followed the changes among bulk Ge–Ga–Se glasses, but among like tellurides it did worse than assuming none. Other temperatures are unchecked, and many such glasses soften or crystallise below 600 K.", "numerical_tests": "In tests on about ten chalcogenide cells, another k-point moved the value at 300 K by up to 4%, and the recommended 500 eV by about 1% at most. Leaving out the Born charges' forces lowered it by 2 to 6%. VASP's force constants, with our own sum, gave 7% more in one cell. Twice the atoms moved GeSe₂'s by −1 ± 3%.", "cautions": ["Some of these results are doubtful; see the notes after them."], "at_300_k_w_per_m_k": 0.138, "its_standard_error_over_the_cells": 0.005, "by_cell_at_300_k_w_per_m_k": {"1": 0.131, "2": 0.131, "3": 0.137, "4": 0.144, "5": 0.16, "6": 0.126}, "thermal_diffusivity_at_300_k_mm2_per_s": 0.115, "by_temperature_w_per_m_k": {"100 K": 0.13, "150 K": 0.135, "200 K": 0.137, "250 K": 0.138, "300 K": 0.138, "400 K": 0.139, "500 K": 0.139, "600 K": 0.139}, "notes_on_the_results": {"cautions": ["In cell 5, some interpolated modes away from Γ are imaginary, and are left out.", "Cell 3: Its response to a field was very uneven, or off by over 10% by the program's estimate, so it was run again without the field."]}}, "minimum_thermal_conductivity": {"method": "Cahill and Pohl's formula, for comparison, with the speeds of sound from Voigt's averages of VASP's r²SCAN+rVV10 elastic constants. For those a learned potential proposed how the ions follow a strain.", "known_error": "It reads high. For about 35 chalcogenides, the value at 300 K was a median 1.3 times the measured one, and 1.1 to 2.1 for eight in ten. Such cells' Young's moduli average about 14% under the measured ones, so the speeds are probably a little low.", "longitudinal_and_transverse_speeds_km_per_s": [2.29, 1.25], "at_300_k_w_per_m_k": 0.25, "at_high_temperature_w_per_m_k": 0.26}, "thermodynamics": {"method": "Our harmonic sums over the same r²SCAN+rVV10 modes of our DFT code, at constant volume.", "known_error": "They weren't checked against measurements. They leave out anharmonicity, expansion, the glass transition and the configurational entropy.", "heat_capacity_j_per_g_k": {"100 K": 0.181, "150 K": 0.203, "200 K": 0.213, "250 K": 0.217, "300 K": 0.22, "400 K": 0.223, "500 K": 0.224, "600 K": 0.225}, "vibrational_entropy_at_300_k_j_per_k_and_mole_of_atoms": 47.4, "zero_point_energy_mev_per_atom": 19.9}, "vibrations": {"method": "Our sums over the same harmonic r²SCAN+rVV10 modes and Allen–Feldman diffusivities of our DFT code, with the cells pooled. A participation ratio is 1 where all atoms share a mode's energy equally.", "known_error": "They weren't checked against measurements. In four cells of various glasses, VASP's wavenumbers agreed within about 5 cm⁻¹ (root mean square). So small a cell describes the lowest band poorly, and overstates a localised mode's participation ratio.", "columns": ["per cent of the modes", "their mean diffusivity in mm²/s", "per cent of the conductivity at 300 K", "their mean participation ratio at Γ", "per cent of the infrared intensity at Γ, by the Born charges of cell 2"], "by_wavenumber_per_cm": {"0 to 20": [3.1, 0.467, 13.0, 0.35, 0.5], "20 to 40": [11.3, 0.273, 27.5, 0.46, 3.6], "40 to 60": [15.5, 0.191, 26.3, 0.46, 6.4], "60 to 80": [16.0, 0.131, 18.7, 0.45, 8.9], "80 to 100": [9.6, 0.078, 6.6, 0.33, 5.9], "100 to 120": [6.0, 0.04, 2.1, 0.16, 10.1], "120 to 140": [7.2, 0.032, 2.0, 0.18, 8.9], "140 to 160": [6.4, 0.021, 1.1, 0.11, 7.2], "160 to 180": [6.2, 0.014, 0.8, 0.09, 8.3], "180 to 200": [5.1, 0.012, 0.5, 0.08, 12.3], "200 to 220": [6.9, 0.014, 0.8, 0.09, 15.1], "220 to 240": [5.5, 0.012, 0.5, 0.07, 10.1], "240 to 260": [1.0, 0.004, 0.0, 0.04, 2.5], "260 to 280": [0.3, 0.0, 0.0, 0.02, 0.1]}}, "run_times": ["r²SCAN+rVV10 relaxation, perturbation theory and Allen–Feldman sums in our DFT code, 5 runs (100 atoms): 2,675 to 3,185 s each on 16 vCPUs (AMD EPYC).", "r²SCAN+rVV10 relaxation, perturbation theory with a field and Allen–Feldman sums in our DFT code, 2 runs (100 atoms): 2,794 to 3,050 s each on 16 vCPUs (AMD EPYC)."]}